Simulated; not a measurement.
{"step": "Rh(cyclo[CCHCHCHCH])(CO)2* → Rh(CO)2* + cyclo[CCHCHCHCH]*", "face": "Rh(211)", "about": "Part of a network of reactions for the thermal atomic layer deposition of Rh on itself. The slab was cut from the crystal at rev-vdW-DF2's lattice (a = 3.811 Å), and is 8.4 Å thick, with its lowest 50% of atoms held. It has (111) terraces three atoms wide, between (100) steps. In rev-vdW-DF2's tests of this slab with Cl, CO and an adatom, a finer k-mesh than the energies' moved an energy of adsorption by up to 0.02 eV (1.3%), a wider cell (where the site was the same) by 0.006 eV (0.4%), and more held layers by 0.03 eV (1.7%), where the percentages are of those energies' mean size. The clean slab has no moment in rev-vdW-DF2, but r²SCAN+rVV10 has a magnetic state that is 2 meV an atom lower, which isn't used.", "method": "Plane-wave PAW DFT in our DFT code. rev-vdW-DF2 made the structures and vibrations, from starts that learned potentials proposed, and r²SCAN+rVV10, optB88-vdW and RPBE are single points on those structures. optB88-vdW is close kin to rev-vdW-DF2, so their agreement shows little, and RPBE has no dispersion, so it binds large fragments too weakly. A star marks what is adsorbed. Each fragment is alone in its cell on a clean face, where a film that grows is crowded and rough. Energies are electronic, with no zero-point energy unless they say so. The slab is Rh120, with its lowest 60 atoms held, in a cell of 1.78 nm² by 25 Å, with a dipole correction. Its k-mesh is 2×2 shifted for structures and 2×2 shifted for energies, which are extrapolated from a Gaussian smearing of 0.2 eV. Each energy had a search for lower electronic states. rev-vdW-DF2's also tested for a magnet, and the other methods have spin only where it found one. Wavenumbers are with the slab held still, so by the reduced mass the stretch of a bond to one of its atoms is too low, by up to about half where that atom is much the lighter. Reactants and products are each at their lowest found, and apart, from runs that aren't among those timed here. Atoms count as bonded within 1.22 times the sum of their covalent radii plus 0.1 Å, and hollows of different stacking aren't told apart.", "search": "The learned potential PET-MAD began 32 scans, and refined the lowest, which it also tried at 24 other places. Another learned potential climbed from 32 copies of the lowest tops. DFT tried 3 of the lowest paths, and a lower one may exist. Moves between sites and conformers are taken to be faster than the step. One calculator jumped between all these structures, which is the likely cause of any warning on its trajectory's energy.", "known_errors": ["Against 15 barriers of small molecules on Ru, Rh, Ir and NiAl, derived from measurements (three are those of functionals that match molecular beams, one of them RPBE), the mean absolute error was 0.41 eV (46% of the mean size) in rev-vdW-DF2, 0.50 (55%) in r²SCAN+rVV10, 0.35 (39%) in optB88-vdW and 0.16 (18%) in RPBE. On average rev-vdW-DF2 put the 7 from the gas 0.56 eV (77%) too low, the 5 splittings on the surface 0.29 eV (31%) too low and the 3 recombinations 0.28 eV (22%) too high. In rev-vdW-DF2, 29 differences between them of over 0.2 eV (0.87 on average) were 58% off, and 86% had the right sign. So rev-vdW-DF2 missed our pass mark (0.2 eV and 25%, with differences under 50% off and 85% right in sign). RPBE met it. Trends between faces are barely tested. No measured case had a halogen, a precursor or a large ligand, or was on Mo or a silicide.", "In all 26 whole reactions that were checked against tabulated enthalpies (of metal halides, carbonyls and RuO₄), all four methods put the way from the gaseous precursor to the film too far uphill, by a mean 1.6 to 1.9 eV a molecule (47% to 57% of the mean size). Their spread doesn't show this error, and how it's shared among the steps is unknown.", "A random 162 steps were searched again on PET-MAD alone, about three times as hard and from another seed. In rev-vdW-DF2 its top was over 0.1 eV lower (about 14% of a typical barrier) in 24, and that much higher in 11. Only 10 of the lower ones were converged saddles that lead to the products, and those were at most 0.5 eV lower.", "As a test of the program alone, VASP made r²SCAN+rVV10 single points on the same structures for 1099 steps of smaller fragments without spin. Its barriers differed from our DFT code's by a mean 0.004 eV (0.6% of their mean size), and by at most 0.03."], "outcome": "The top is a saddle that was converged on DFT's forces, with a negative curvature along its mode. DFT relaxations from its two sides gave the structures before and after it. Those could stop at 0.05 eV/Å, so either may be a shelf and no true minimum.", "top_above_the_reactants_eV": {"rev-vdW-DF2": 0.76, "r²SCAN+rVV10": 0.75, "optB88-vdW": 0.78, "RPBE": 0.8, "range": "0.05 eV, 6% of their mean size (0.03 eV without RPBE)"}, "reaction_energy_eV": {"rev-vdW-DF2": -0.17, "r²SCAN+rVV10": -0.35, "optB88-vdW": -0.09, "RPBE": -0.02, "range": "0.33 eV, 210% of their mean size (0.26 eV without RPBE)", "signs": "too near zero to tell"}, "rates": {"about": "By transition-state theory, at kT/h over the highest in free energy of the top and the two sides, with no tunnelling, diffusion or count of equivalent paths. Where two fragments meet, a constant is per site, and is to be multiplied by both coverages. The adsorbate's atoms vibrate harmonically on a rigid slab, with imaginary modes and those under 50 cm⁻¹ raised to that, which understates the entropy of what is loosely bound.", "°C": [200, 300, 400], "forward": {"rev-vdW-DF2_zero_point_change_to_the_top_eV": -0.02, "rev-vdW-DF2_prefactor_over_the_top_at_300_°C_per_s": "4.3e+12", "log10_rate_constant_per_s": {"rev-vdW-DF2": [4.7, 6.1, 7.1], "r²SCAN+rVV10": [4.9, 6.2, 7.2], "optB88-vdW": [4.5, 5.9, 7.0], "RPBE": [4.3, 5.8, 6.8], "range": [0.6, 0.4, 0.4], "range_without_RPBE": [0.4, 0.3, 0.2]}}, "backward": {"rev-vdW-DF2_zero_point_change_to_the_top_eV": -0.01, "rev-vdW-DF2_prefactor_over_the_top_at_300_°C_per_s": "7.2e+12", "log10_rate_constant_per_s": {"rev-vdW-DF2": [3.0, 4.8, 6.0], "r²SCAN+rVV10": [1.2, 3.3, 4.7], "optB88-vdW": [3.6, 5.2, 6.4], "RPBE": [4.2, 5.7, 6.8], "range": [3.0, 2.4, 2.1], "range_without_RPBE": [2.4, 1.9, 1.7]}}}, "in_rev-vdW-DF2": {"apart": {"Rh(cyclo[CCHCHCHCH])(CO)2*": "Rh to 5 Rh; C to 2 Rh; C to 1 Rh (×6)", "Rh(CO)2*": "Rh to 5 Rh; C to 2 Rh; C to 1 Rh", "cyclo[CCHCHCHCH]*": "C to 3 Rh; C to 1 Rh (×4)"}, "along_the_path": {"before": {"eV_against_the_top_on_the_structures_mesh": -0.38, "parting_Rh1–C2_Å": 2.08, "bonded": "Rh to 5 Rh; C to 1 Rh (×6); C to 2 Rh"}, "top": {"eV_against_the_top_on_the_structures_mesh": 0.0, "parting_Rh1–C2_Å": 2.85, "bonded": "Rh to 5 Rh; C to 3 Rh; C to 1 Rh (×4); C to 2 Rh"}, "after": {"eV_against_the_top_on_the_structures_mesh": 0.0, "parting_Rh1–C2_Å": 3.0, "bonded": "Rh to 5 Rh; C to 3 Rh; C to 1 Rh (×4); C to 2 Rh"}}, "at_the_top": {"bonds_to_the_slab_Å": {"Rh1–Rh(s)": [2.63, 2.63, 2.65, 2.66, 2.72], "C2–Rh(s)": [2.08, 2.41, 2.46], "C3–Rh(s)": [2.1], "C5–Rh(s)": [2.23], "C9–Rh(s)": [2.09], "C11–Rh(s)": [2.03], "C13–Rh(s)": [1.95, 2.1]}, "own_bonds_Å": {"C2–C3": 1.47, "C3–C5": 1.48, "C5–C7": 1.44, "C2–C9": 1.47, "C7–C9": 1.45, "Rh1–C11": 1.96, "C11–O12": 1.18, "Rh1–C13": 2.44, "C13–O14": 1.2}, "bader_charge_e": -0.69, "bader_charges_e": {"Rh1": 0.23, "C2": -0.21, "C3": -0.1, "C5": -0.09, "C7": -0.09, "C9": -0.1, "C11": 0.8, "O12": -1.07, "C13": 0.72, "O14": -1.08}, "work_function_eV": {"clean": 5.14, "with_it": 5.14}, "d_band_centre_of_the_bonded_atoms_when_clean_eV": -1.75, "largest_move_of_a_slab_atom_Å": 0.34, "wavenumbers_cm-1": "26 53 70 82 110 126 157 178 188 193 232 247 299 327 351 364 371 404 433 588 597 712 737 753 763 783 849 929 940 1003 1023 1091 1205 1225 1299 1338 1663 1813 3065 3067 3084 3128", "structure_Å": "Rh1 0.00 0.00 0.88; C2 2.74 -0.74 1.22; C3 2.59 -2.19 1.35; H4 1.63 -2.70 1.50; C5 3.86 -2.72 1.89; H6 3.91 -3.68 2.42; C7 4.69 -1.60 2.22; H8 5.60 -1.66 2.81; C9 3.99 -0.38 1.91; H10 4.16 0.58 2.41; C11 -1.10 -1.23 1.94; O12 -1.28 -1.60 3.05; C13 1.45 1.96 0.88; O14 1.10 1.98 2.03; Rh(s) -0.14 1.43 -1.42; Rh(s) 0.41 -1.26 -1.39; Rh(s) 2.28 0.51 -0.38; Rh(s) -2.31 0.97 0.03; Rh(s) -1.82 -1.73 0.12; Rh(s) 2.86 -2.14 -0.73; Rh(s) 4.82 -0.31 0.00; Rh(s) 5.17 -3.03 0.12; Rh(s) 1.75 3.18 -0.61"}}, "notes": ["Whatever has over nine atoms other than H is in a wider cell than the rest. Each energy is taken against its own cell's clean slab."], "doubts": ["Some of these results are doubtful; see the notes after them."], "notes_on_the_results": {"doubts": ["Rh(cyclo[CCHCHCHCH])(CO)2* has a ring that lies on the slab, and holds its Rh by only one carbon, so it's well on the way to splitting.", "On a rigid slab the saddle has no imaginary mode, so its lowest one is left out of the rates."]}, "run_times": ["a search for a fragment's poses with the learned potential PET-MAD (134 atoms): 1,696 s on 16 vCPUs (Intel Xeon).", "a search for a step's saddles with the learned potential PET-MAD (134 atoms): 2,466 s on 16 vCPUs (AMD EPYC).", "rev-vdW-DF2 search for a saddle and its ends in our DFT code, with the learned potential PET-MAD choosing the steps, 2 runs (134 atoms): 1,563 to 2,515 s each on 16 vCPUs (AMD EPYC, Intel Xeon).", "rev-vdW-DF2 relaxation of a slab in our DFT code (120 atoms): 124 s on 16 vCPUs (AMD EPYC).", "rev-vdW-DF2 single point on a slab in our DFT code, with a search for lower electronic states, 3 runs (120 to 134 atoms): 351 to 678 s each on 16 vCPUs (AMD EPYC, Intel Xeon).", "r²SCAN+rVV10 single point on a slab in our DFT code, with a search for lower electronic states, 2 runs (120 to 134 atoms): 295 to 321 s each on 16 vCPUs (AMD EPYC).", "optB88-vdW single point on a slab in our DFT code, with a search for lower electronic states, 2 runs (120 to 134 atoms): 85 to 138 s each on 16 vCPUs (AMD EPYC, Intel Xeon).", "RPBE single point on a slab in our DFT code, with a search for lower electronic states, 2 runs (120 to 134 atoms): 174 to 202 s each on 16 vCPUs (Intel Xeon).", "searches for saddles and their ends with a learned potential, and not DFT (134 atoms): 48 s on one shared H100.", "rev-vdW-DF2 force constants of an adsorbate by finite differences in our DFT code, 3 runs (134 atoms): 1,188 to 3,603 s each on 16 vCPUs (AMD EPYC, Intel Xeon)."]}